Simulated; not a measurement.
{"formula": "C16H17NO4", "space_group": "P2_1", "property": "orbital make-up of the electronic states", "method": {"name": "r²SCAN+rVV10, with Löwdin's projections of the states", "program": "our DFT code", "known_error": "In our tests on 61 crystals, our DFT code and VASP agreed within 0.05 eV on a centre and 1 point on a share nine times in ten, but another choice of orbitals often changes a share by 10 to 60% of itself, and typically moves a centre by 0.1 eV, or by 0.3 for an early metal's d and 0.7 for a metal's p."}, "notes": ["Our DFT code projects the states on free atoms' orbitals, made orthogonal by Löwdin's method, and our own script averages over energy, so counts and shares are approximate.", "A shell's centre is the mean energy of the middle 80% of its filled states, over all its element's atoms, and its marks are the means around their 10% and 90% points. Its count includes its share of the bonds, so a formally empty shell has one too.", "What a shell has below the lowest energy that is counted, as in the 2s bands of N, O and F, is left out, so its count can be short.", "Energies are from the valence-band top, and states are counted down to −12 eV. A shell may have gaps between its marks, so its centre is a mean and needn't be a level. Weight in a distant band can pull a mark far out, and the centre too.", "The shares of the highest filled and the lowest empty state are means over any states that are degenerate with them. Those within 0.3 eV can differ, since a flatter band nearby can outweigh that state.", "The rest of the states lies in shells that aren't named, such as most elements' outer s, or in no orbital, as between the atoms.", "The remaining notes are on the crystal's structure and ground state.", "In a crystal of molecules, the gap in r²SCAN+rVV10 was typically 35 to 45% narrower than by G₀W₀ in our tests."], "values": {"filled_shells": {"C 2p": {"electrons_per_atom": 2.8, "centre_eV": -4.56, "lower_mark_eV": -9.1, "upper_mark_eV": -0.8}, "H 1s": {"electrons_per_atom": 0.7, "centre_eV": -5.22, "lower_mark_eV": -9.7, "upper_mark_eV": -2.0}, "O 2p": {"electrons_per_atom": 4.6, "centre_eV": -3.47, "lower_mark_eV": -7.9, "upper_mark_eV": -0.6}, "N 2p": {"electrons_per_atom": 3.8, "centre_eV": -5.14, "lower_mark_eV": -9.9, "upper_mark_eV": -0.5}}, "shares_within_0.3_eV_of_the_valence_band_top_percent": {"C 2p": 52, "O 2p": 30, "N 2p": 10, "H 1s": 6, "the rest": 2}, "shares_within_0.3_eV_of_the_conduction_band_bottom_percent": {"C 2p": 77, "O 2p": 10, "N 2p": 7, "H 1s": 1, "the rest": 5}, "shares_of_the_highest_filled_state_percent": {"C 2p": 85, "H 1s": 11, "O 2p": 3, "N 2p": 1, "the rest": 1}, "shares_of_the_lowest_empty_state_percent": {"C 2p": 77, "O 2p": 10, "N 2p": 7, "H 1s": 2, "the rest": 5}}, "structure": {"cell": {"a": 6.676, "b": 8.521, "c": 11.991, "beta": 91.22}, "sites": [["C", "2a", -0.0075, 0, 0.1609], ["C", "2a", 0.0161, 0.9496, 0.8761], ["C", "2a", 0.0818, 0.0776, 0.2629], ["C", "2a", 0.1239, 0.8743, 0.9744], ["C", "2a", 0.1055, 0.4782, 0.4656], ["C", "2a", 0.157, 0.9757, 0.0772], ["C", "2a", 0.1598, 0.5715, 0.3761], ["C", "2a", 0.2476, 0.3845, 0.52], ["C", "2a", 0.2785, 0.0912, 0.2835], ["C", "2a", 0.3469, 0.906, 0.1309], ["C", "2a", 0.357, 0.5699, 0.3391], ["C", "2a", 0.4335, 0.6812, 0.2539], ["C", "2a", 0.4442, 0.3824, 0.4833], ["C", "2a", 0.4392, 0.0274, 0.2096], ["C", "2a", 0.4623, 0.8617, 0.0263], ["C", "2a", 0.4981, 0.4736, 0.3932], ["H", "2a", -0.047, 0.4817, 0.4951], ["H", "2a", -0.0221, 0.1258, 0.3225], ["H", "2a", 0.0462, 0.8814, 0.8007], ["H", "2a", 0.0836, 0.3904, 0.8179], ["H", "2a", 0.0512, 0.7632, 0.9943], ["H", "2a", 0.0489, 0.6474, 0.3368], ["H", "2a", 0.127, 0.5731, 0.8752], ["H", "2a", 0.1445, 0.443, 0.1094], ["H", "2a", 0.197, 0.1254, 0.8301], ["H", "2a", 0.1537, 0.721, 0.1862], ["H", "2a", 0.2033, 0.0915, 0.0472], ["H", "2a", 0.2081, 0.3145, 0.5917], ["H", "2a", 0.3296, 0.1513, 0.3585], ["H", "2a", 0.3492, 0.9745, 0.6357], ["H", "2a", 0.4385, 0.4768, 0.7405], ["H", "2a", 0.4448, 0.809, 0.4748], ["H", "2a", 0.4956, 0.6225, 0.8394], ["O", "2a", 0.0646, 0.1101, 0.862], ["O", "2a", 0.3302, 0.8389, 0.941], ["O", "2a", 0.3603, 0.3449, 0.9852], ["O", "2a", 0.3836, 0.2047, 0.752], ["N", "2a", 0.2982, 0.761, 0.1912]], "relaxed_in": "r²SCAN+rVV10", "starting_structure": "a measured one from the Crystallography Open Database"}, "ground_state": {"method": "r²SCAN+rVV10", "program": "our DFT code", "energy_above_hull_meV_per_atom": 190, "magnetic_order": "none"}, "notes_on_the_results": {"notes": ["The remaining notes are on the crystal's structure and ground state.", "Its volume ends 8% smaller than in the measured structure from which it began. The calculation leaves out thermal and zero-point expansion."]}, "run_times": {"this_property": ["Our DFT code, r²SCAN+rVV10 single point with density of states (76 atoms, 36 k-points, 315-point k-mesh for the density of states): 6.0 min on 16 vCPUs (Intel Xeon)."]}}